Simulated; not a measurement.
{"formula": "Sm2Ti2O5S2", "space_group": "I4/mmm", "property": "point defect", "of": {"defect": "Mg on Sm's site"}, "method": {"name": "HSE06 supercell at one k-point, with the atoms held where r²SCAN left them after a search in PBEsol, and corrected for its size", "program": "VASP 6.6.1, with our DFT code for the band gap and the permittivities, and pydefect 0.10.1 for the correction", "known_error": "Only two deep acceptors' levels were checked, which were 0.06 and 0.13 eV deeper than measured; it binds localised holes less deeply than our study in r²SCAN, by up to 2 eV in the widest gaps."}, "notes": ["Charges from +1 to −1 were calculated, in a supercell of 99 atoms whose images lie 11.4 Å apart. There, at one mean-value k-point, away from Γ, VASP relaxed eleven defect structures with PBEsol, and then, with r²SCAN, the best at each charge that the defect held. A relaxation stops, often at its first step in the second functional, once it is predicted to gain under 4 meV more in the first or 8 meV in the second, and that gain is counted. One that runs out of steps may have up to 50 meV left. The size correction (after Kumagai and Oba) uses a static permittivity of 24 to 59 by axis.", "Only the nearest neighbours are listed, so longer bonds may be left out.", "The remaining notes are on the crystal's structure and ground state.", "Sm is calculated as trivalent, with its 4f electrons held in the core, so their moment and levels are left out. Its PAW file is pslibrary's, regenerated with an added f projector that was set by agreement with VASP.", "Sm's empty 4f level may really lie below the conduction band, and narrow the gap.", "The gap in r²SCAN is typically 20 to 30% too narrow, by our tests."], "values": {"host_band_gap_eV": 1.98, "stable_charges": [0, -1], "further_charges_may_be_stable": true, "transition_levels": [{"charges": "0/-1", "above_valence_band_eV": 0.03, "below_conduction_band_eV": 1.95}]}, "structure": {"cell": {"a": 3.816, "c": 23.136}, "sites": [["Sm", "4e", 0, 0, 0.3344], ["Ti", "4e", 0, 0, 0.0776], ["O", "2a", 0, 0, 0], ["O", "8g", 0, 0.5, 0.0972], ["S", "4e", 0, 0, 0.2038]], "relaxed_in": "r²SCAN", "starting_structure": "a measured one from the Crystallography Open Database"}, "ground_state": {"method": "r²SCAN", "program": "our DFT code", "energy_above_hull_meV_per_atom": 0, "magnetic_order_without_4f_moments": "none"}, "notes_on_the_results": {"notes": ["VASP then ran HSE06 on two of the defect's structures and on the perfect cell, with the atoms held. Those are the states that were stable in r²SCAN or might become so, and the hybrid hasn't tested any other charge. The valence-band top is the perfect cell's highest level, moved by r²SCAN's step from its k-point to the true top, and the gap of 2.0 eV is HSE06's by our DFT code. The 4f electrons of Sm are held in the core, so any band edge, level or trapping that they would bring is left out.", "As the Fermi level rises through the gap, the defect's charge goes from 0 to −1. (0/−1) lies 0.03 eV above the valence-band top and 1.95 eV below the conduction-band bottom. No positive state was found to be stable in the gap (but no starting structure put a second hole into the first one's distortion).", "Counting from the valence-band top, the study from r²SCAN's energies, in the same gap, has (0/−1) at 0.28 eV. That study's energy at a charge of 0 isn't plain r²SCAN's, whose self-interaction tends to spread a carrier. The trapped hole's energy is taken from its orbital, as calculated in the same structure without that carrier.", "At a charge of −1, it has 5 S at 2.49 to 2.59 Å, where Sm had 4 O at 2.48 Å and 5 S at 2.84 to 3.02 Å (of which 4 O are now 3.07 Å away), and lies 0.6 Å off the site. At a charge of 0, with one unpaired electron and 46% of the atoms' spin on one S, it has 4 O at 2.17 Å and 4 S at 2.96 Å, where Sm had 4 O at 2.48 Å and 5 S at 2.84 to 3.02 Å (of which 1 S is now 3.55 Å away), and lies 0.6 Å off the site."]}, "run_times": {"this_property": ["Our DFT code, r²SCAN single point (11 atoms, 49 k-points): 6 s on 4 vCPUs (AMD EPYC).", "Our DFT code, HSE06 single point with band energies (11 atoms, 147 k-points, bands at 1 k-point): 1.9 min on 16 vCPUs (AMD EPYC).", "Our DFT code, r²SCAN single point with band energies (11 atoms, 144 k-points, bands at 4 k-points): 11 s on 4 vCPUs (AMD EPYC).", "Our DFT code, r²SCAN DFPT Γ-point phonons, permittivity and Born charges with their ground state (11 atoms, 128 k-points, 512-point k-mesh for the field's response in a reduced basis, 1,536-point k-mesh for the sum of the electric susceptibility): 7.8 min on 16 vCPUs (AMD EPYC).", "pydefect, finite-size charge corrections, 20 runs: 2 to 5 s each on 4 vCPUs (Intel Xeon), summing to 49 s.", "Its runs, timed or not, include those on the perfect crystal, and the semilocal search for the defect's structures."]}}